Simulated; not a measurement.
{"formula": "YSnF7", "space_group": "P2_1/c", "property": "surface energy and band edges", "of": {"face": "(0 0 1)", "termination": "F, with F at 0.31 Å, F (out of SnF) at 0.41 Å, Sn (out of SnF) at 1.34 Å and 2 F at 2.37 Å beneath it as cut"}, "method": {"name": "r²SCAN on a slab, with HSE06 for the band edges that are marked so", "program": "dft", "known_error": "In our tests on ten faces, ionisation energies were on average 0.4 eV off in HSE06 and 0.8 in r²SCAN, and up to 1.1 and 1.7 too low (MgO), and seven faces' affinities 0.3 and 0.4 eV off on average, and up to 0.9 and 1.2; the surface energy is untested."}, "notes": ["The band edges are the crystal's own, and leave out the face's states in the gap.", "The cut isn't flat, but goes round some atoms.", "The cut breaks 12.2 Y–F (2.28 to 2.35 Å) bonds per nm², for the two new faces together.", "The slab is bare and stoichiometric. A learned potential (PET-OMat) chose its cut and starting positions, from which r²SCAN relaxed it, with its middle held. A reconstruction may have been missed.", "The values leave out spin–orbit coupling.", "The remaining notes are on the crystal's structure and ground state.", "The gap of a halide in r²SCAN is typically 25 to 35% too narrow, by our tests."], "caution": "Some of these results are doubtful; see the notes after them.", "values": {"surface_energy_J_per_m2": 0.74, "ionisation_energy_eV": 11.28, "electron_affinity_eV": 5.05, "ionisation_energy_hse06_eV": 12.42, "electron_affinity_hse06_eV": 4.75, "gap_at_face_eV": 5.07, "filled_surface_states_above_valence_top_eV": 1.16, "tensile_surface_stress_averaged_over_directions_N_per_m": 0.8, "outer_atoms_move_out_from_slab_middle_A": {"F": 0.07}}, "structure": {"cell": {"a": 8.868, "b": 5.563, "c": 11.966, "beta": 117.62}, "sites": [["Y", "4e", 0.1866, 0.2416, 0.2654], ["Sn", "4e", 0.2719, 0.7433, 0.0431], ["F", "4e", 0.0226, 0.7415, 0.9462], ["F", "4e", 0.0327, 0.5864, 0.7332], ["F", "4e", 0.2558, 0.5448, 0.1741], ["F", "4e", 0.2723, 0.0252, 0.1426], ["F", "4e", 0.2782, 0.055, 0.4553], ["F", "4e", 0.2908, 0.5492, 0.4171], ["F", "4e", 0.479, 0.2268, 0.3605]], "relaxed_in": "r²SCAN", "starting_structure": "a calculated one from the Materials Project", "slab": {"atoms": 72, "thickness_A": 21.2, "surface_cell": {"a": 5.56, "b": 8.87, "gamma": 90.0}}}, "ground_state": {"method": "r²SCAN", "program": "dft", "energy_above_hull_meV_per_atom": 0, "magnetic_order": "none"}, "notes_on_the_results": {"notes": ["Relaxing moves F atoms by up to 2.0 Å, so the values are of a face that has rearranged, and may no longer end as it was cut.", "The surface energy isn't converged with thickness: a thinner slab gives 0.94 J/m².", "The gap at the face isn't converged with thickness: a thinner slab's is at most 4.17 eV.", "The gap is wider than any in our tests, so the band edges may be off by more than in those."]}, "run_times": {"this_property": ["The learned potential PET-OMat, first guess at the structure, which DFT may not use (36 atoms): 17 s on 4 vCPUs (AMD EPYC).", "The learned potential PET-OMat, screening and relaxations of candidate slabs, 4 runs: from 2.4 min (at most 128 atoms, 1 face) to 12 min (at most 128 atoms, 13 faces) on 16 vCPUs, summing to 25 min.", "r²SCAN relaxation in a fixed cell, 6 runs (6 k-points, cell with vacuum): from 26 s (72 atoms, 6 steps) to 1.9 min (108 atoms, 4 steps) on 16 vCPUs, summing to 6.7 min.", "r²SCAN single point, 11 runs: from 6 s (36 atoms, 6 k-points, cell with vacuum) to 77 s (108 atoms, 8 k-points, cell with vacuum) on 16 vCPUs, summing to 5.9 min.", "r²SCAN single point (36 atoms, 24 k-points): 24 s on 4 vCPUs (Intel Xeon).", "r²SCAN single point with band energies, 3 runs (cell with vacuum): from 47 s (72 atoms, 12 k-points, bands at 29 k-points) to 4.6 min (108 atoms, 8 k-points, bands at 22 k-points) on 16 vCPUs, summing to 6.6 min.", "r²SCAN single point with band energies, 2 runs (36 atoms, bands at 1 k-point): 15 s (12 k-points) and 18 s (18 k-points) on 4 vCPUs (Intel Xeon).", "HSE06 single point (36 atoms, 12 k-points): 23 s on 16 vCPUs (AMD EPYC).", "HSE06 single point, 3 runs (6 k-points, cell with vacuum): from 29 s (36 atoms) to 5.1 min (72 atoms) on 16 vCPUs (Intel Xeon), summing to 9.4 min.", "Together these used 14 vCPU-hours.", "These runs were for 3 cuts of its faces together."]}}